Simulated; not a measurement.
{"formula": "NiPS3", "space_group": "C2/m", "property": "the band gap in LAK, TASK, mTASK or HLE17, semilocal stand-ins for a hybrid", "method": {"name": "a meta-GGA made for gaps, starting from the crystal as relaxed in r²SCAN+rVV10", "program": "VASP 6.6.1", "settings": {"functional": "HLE17"}, "run_in": "HLE17", "in_general": "Each meta-GGA is self-consistent on the ground state's structure and magnetic order, without spin–orbit coupling. Against measured gaps, our mean signed errors for s–p semiconductors and for insulators over 4.5 eV were: TASK +0.1 and −0.5 eV, mTASK +0.4 and +0.5, LAK −0.2 and −2.4, HLE17 −0.3 and −1.7, and r²SCAN −0.6 and −2.5. All were low for oxides with empty d shells, and TASK averaged −0.7 in oxides and fluorides. VASP gives the levels, and our own scripts find the band edges. Any check in GPAW calls Libxc through a wrapper of our own for LAK and HLE17, and makes some of its PAW files afresh.", "caveats": ["HLE17's authors scaled its exchange and correlation empirically, partly to match semiconductors' measured band gaps, and this crystal may have been among those used."]}, "structure": {"cell": {"a": 5.806, "b": 10.053, "c": 6.628, "beta": 106.88}, "sites": [["Ni", "4g", 0, 0.1666, 0], ["P", "4i", 0.4424, 0, 0.8295], ["S", "4i", 0.2384, 0, 0.241], ["S", "8j", 0.2516, 0.3287, 0.2403]], "relaxed_in": "r²SCAN+rVV10", "starting_structure": "a calculated one from the Materials Project"}, "values": {"band_gap_in_HLE17_in_eV": 1.47, "excess_of_the_least_direct_gap_over_the_band_gap_in_HLE17_in_eV": 0.12}, "notes_on_the_results": {"notes": ["Band gap in HLE17, by VASP, on the structure and in the magnetic order that r²SCAN+rVV10 gave: 1.47 eV, indirect. The least direct gap is 1.59 eV. That is in the zone of the magnetic cell, which is twice as large as the crystal's primitive cell and folds its bands.", "Band gap in r²SCAN+rVV10 itself, by our DFT code in the ground state: 1.54 eV, indirect.", "Moments within atomic spheres in HLE17: Ni 1.37 μB (r²SCAN+rVV10 has 1.39)."]}, "run_times": {"this_calculation": ["VASP, HLE17 ground state and band-edge search, including its r²SCAN start (20 atoms, 24 k-points, spin-polarised): 63 min on 16 vCPUs (Intel Xeon)."]}}